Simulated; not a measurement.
{"formula": "BaInGe", "space_group": "P3m1", "property": "plasma frequency and Fermi velocity", "method": {"name": "r²SCAN", "program": "The DFT code and BoltzTraP2 26.3.1", "known_error": "In our tests on 28 metals, its plasma frequencies missed the measured ones by 13% in the median and were mostly too high, most of all in the magnets Fe and FeSn, at 1.7 and 2.6 times the measured."}, "notes": ["BoltzTraP2 interpolated the bands from 238 irreducible k-points. The sums over the Fermi surface are at 300 K, without spin–orbit coupling. The plasma frequency is Drude's, unscreened. All electrons are taken to have one mean free path λ, which isn't calculated. Correlations that make electrons heavier are left out."], "caution": "The crystal's structure or ground state is in some doubt; see the notes after the results.", "values": {"plasma_frequency_eV": 3.38, "rms_fermi_velocity_1e5_m_per_s": 5.82, "resistivity_times_mean_free_path_1e-16_ohm_m2": 25.5, "lowest_plasma_frequency_eV": 3.31, "highest_plasma_frequency_eV": 3.41, "resistivity_times_mean_free_path_along_best_axis_1e-16_ohm_m2": 25.3, "resistivity_times_mean_free_path_along_worst_axis_1e-16_ohm_m2": 25.9}, "structure": {"cell": {"a": 4.583, "c": 5.236}, "sites": [["Ba", "1a", 0, 0, 0], ["In", "1b", "1/3", "2/3", 0.4586], ["Ge", "1c", "2/3", "1/3", 0.578]], "relaxed_in": "r²SCAN", "starting_structure": "a calculated one from the Materials Project"}, "ground_state": {"method": "r²SCAN", "program": "dft", "energy_above_hull_meV_per_atom": 31, "magnetic_order": "none"}, "notes_on_the_results": {"notes": ["The plasma frequency is 3.41 eV in the ab plane and 3.31 along c, with a root mean square of 3.38. On their own k-mesh, these sums have 0.41 states per eV and atom at the Fermi level.", "The resistivity times λ is 25.3 × 10⁻¹⁶ Ω m² in the ab plane and 25.9 along c, with a harmonic mean of 25.5.", "The remaining notes are on the crystal's structure and ground state.", "Another structure of this formula, one built by analogy with a form of BaGaGe, in space group P6_3/mmc, lies 12 meV per atom below the crystal."]}, "run_times": {"this_property": ["r²SCAN single point with band energies, 3 runs (3 atoms, 486 k-points): from 13 s (bands at 238 k-points) to 17 s (bands at 320 k-points) on 4 vCPUs (AMD EPYC), summing to 45 s.", "BoltzTraP2, band interpolation and Boltzmann transport, 2 runs (3 atoms, 2 bands): 3 s (102 irreducible k-points) and 3 s (238 irreducible k-points) on 4 vCPUs (AMD EPYC).", "Together these used 3.4 vCPU-minutes."]}}